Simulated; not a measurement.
{"formula": "Fe5Al2SiB2", "space_group": "Pm", "property": "relaxed structure and formation energy", "method": {"name": "r²SCAN", "program": "dft", "known_error": "On magnetic metals in our tests, it missed measured formation enthalpies by 0.08 eV per atom and volumes by 2% on average. Its competing phases and elements may have used any of our builds. Put on one zero, their energies agreed within 0.13 meV per atom in nine of ten, but about one magnetic run in fifty ended in another state."}, "notes": ["A learned potential took the relaxation's first steps, and DFT finished it. No distortion of lower symmetry was looked for, except any that an order of spins or orbitals brings, so the crystal may be unstable against one.", "The hull is built from a list of measured and predicted phases of these elements, in the same method. Most of those were relaxed by a learned potential and then loosely by DFT, which in a few left the potential's cell as it was.", "In our tests the cohesive energies of 22 transition metals missed by 0.4 eV per atom on average, and a compound carries its elements' errors in proportion.", "The states at the Fermi level are averaged over about 0.1 eV.", "A label such as Fe1 counts that element's sites, in the structure's order.", "Our list of phases has no other structure of this formula, so none was compared.", "r²SCAN puts the magnetic metals Cr, Fe and Co too low in energy beside many of their compounds, so one that has been made can seem unstable, most of all where that element is among its competing phases. In our tests, the formation energies of CoSb, Co₂P, Zr₂Co, HfCo₂, FeGe, FeSi and Cr₃Si lay about 0.1 to 0.2 eV per atom above measured ones, but those of Pt's alloys with Cr or Fe (CrPt₃, FePt, FePt₃ and Fe₃Pt) lay about as far below.", "r²SCAN can give a metal moments that are too large, or that the real one lacks, and can choose the wrong order."], "caution": "Some of these results are doubtful; see the notes after them.", "values": {"formation_energy_eV_per_atom": -0.205, "energy_above_hull_meV_per_atom": 85, "cohesive_energy_eV_per_atom": 4.96, "band_gap_eV": 0.0, "states_at_fermi_level_per_eV_per_atom": 0.32, "unenhanced_sommerfeld_coefficient_mJ_per_K2_per_mol_of_atoms": 0.75, "density_g_per_cm3": 6.28, "volume_Å3_per_atom": 10.12, "magnetic_order": "ferrimagnetic", "kind_of_order_is_decided_in_this_method": false, "net_moment_μB_per_formula_unit": 0.43, "dimensions_of_bonding": 3, "is_polar": true, "nearest_neighbours_Å": {"Fe–B": 2.02, "Fe–Si": 2.27, "Al–B": 2.39}, "neighbours": {"Fe1, Fe3, Fe4, Fe6 and Fe9": "2 B at 2.04 to 2.07 Å (84 to 85° apart), 2 Si at 2.33 to 2.41 Å, 6 Fe at 2.52 to 2.78 Å and 4 Al at 2.64 to 2.95 Å", "Fe2 and Fe7": "4 B at 2.03 to 2.06 Å, 4 Al at 2.48 to 2.52 Å and 6 Fe at 2.52 to 2.76 Å", "Fe5, Fe8 and Fe10": "2 B at 2.02 to 2.03 Å (85 to 86° apart), 2 Si at 2.27 to 2.30 Å, 4 Al at 2.50 to 2.57 Å and 6 Fe at 2.57 to 2.80 Å", "Al1": "3 B (1 at 2.43, 1 at 2.56 and 1 at 2.57 Å), 10 Fe at 2.50 to 2.77 Å and 2 Al at 2.76 Å", "Al2": "3 B (1 at 2.39, 1 at 2.45 and 1 at 2.79 Å), 10 Fe at 2.48 to 2.95 Å, 2 Al at 2.76 Å and 1 Si at 2.80 Å", "Al3": "3 B (1 at 2.43, 1 at 2.55 and 1 at 2.59 Å), 10 Fe at 2.49 to 2.75 Å, 2 Al at 2.76 Å and 1 Si at 2.94 Å", "Al4": "3 B (1 at 2.39, 1 at 2.55 and 1 at 2.76 Å), 10 Fe at 2.49 to 2.88 Å, 2 Al at 2.76 Å and 1 Si at 2.93 Å", "Si1": "8 Fe at 2.27 to 2.41 Å, 2 Si at 2.76 Å and 2 Al at 2.93 and 2.94 Å", "Si2": "8 Fe at 2.29 to 2.41 Å, 2 Si at 2.76 Å and 1 Al at 2.80 Å", "B1, B2 and B4": "6 Fe at 2.02 to 2.07 Å and 3 Al at 2.43 to 2.79 Å", "B3": "6 Fe (4 at 2.03 and 2 at 2.06 Å) and 3 Al (2 at 2.39 and 1 at 2.43 Å)"}, "lowest_mixture_of_other_formulas": [{"formula": "Fe2AlB2", "space_group": "Pbam", "share_of_atoms": 0.489, "formation_energy_eV_per_atom": -0.319, "structure_is_from": "our own calculations"}, {"formula": "Fe2Al", "space_group": "P-3m1", "share_of_atoms": 0.252, "formation_energy_eV_per_atom": -0.227, "structure_is_from": "Alexandria"}, {"formula": "Fe6AlSi5", "space_group": "Immm", "share_of_atoms": 0.218, "formation_energy_eV_per_atom": -0.302, "structure_is_by_analogy": true}, {"formula": "Fe6Si2B", "space_group": "P-62m", "share_of_atoms": 0.041, "formation_energy_eV_per_atom": -0.267, "structure_is_by_analogy": true}], "energy_above_that_mixture_meV_per_atom": 85}, "structure": {"cell": {"a": 8.523, "b": 2.761, "c": 8.6, "beta": 90.19}, "sites": [["Fe", "1a", 0, 0, 0], ["Fe", "1a", 0.0465, 0, 0.2964], ["Fe", "1a", 0.1412, 0, 0.586], ["Fe", "1a", 0.2632, 0, 0.8593], ["Fe", "1a", 0.342, 0, 0.3558], ["Fe", "1a", 0.4989, 0, 0.0787], ["Fe", "1a", 0.5494, 0, 0.785], ["Fe", "1a", 0.6395, 0, 0.4933], ["Fe", "1a", 0.7633, 0, 0.2115], ["Fe", "1a", 0.8437, 0, 0.7185], ["Al", "1b", 0.235, 0.5, 0.1377], ["Al", "1b", 0.4058, 0.5, 0.5914], ["Al", "1b", 0.7387, 0.5, 0.9377], ["Al", "1b", 0.8885, 0.5, 0.4785], ["Si", "1b", 0.0449, 0.5, 0.7819], ["Si", "1b", 0.5485, 0.5, 0.2988], ["B", "1b", 0.1799, 0.5, 0.4147], ["B", "1b", 0.4357, 0.5, 0.915], ["B", "1b", 0.6777, 0.5, 0.6617], ["B", "1b", 0.9358, 0.5, 0.1617]], "relaxed_in": "r²SCAN", "before_relaxation": {"source": "a calculated one from the Alexandria database", "space_group": "P4/mbm", "cell": {"a": 8.555, "c": 2.762}, "sites": [["Fe", "2c", 0, 0.5, 0.5], ["Fe", "8j", 0.0714, 0.2097, 0.5], ["Al", "4g", 0.1733, 0.6733, 0], ["Si", "2a", 0, 0, 0], ["B", "4g", 0.3751, 0.8751, 0]]}}, "notes_on_the_results": {"notes": ["The crystal's relaxation began in space group P4/mbm with 20 atoms in the primitive cell, and didn't keep that symmetry.", "The formation energy is relative to ferromagnetic bcc Fe, fcc Al, diamond Si and α-rhombohedral B.", "The magnetic order is undecided, since the lowest states are too close to rank with confidence."]}, "run_times": {"relaxation_and_ground_state": ["The learned potential PET-OMat, first guess at the structure, which DFT may not use (20 atoms): 8 s on 4 vCPUs (AMD EPYC).", "r²SCAN single point, 2 runs (20 atoms): 15 s (224 k-points, light settings) and 25 s (81 k-points, spin-polarised) on 4 vCPUs (AMD EPYC).", "r²SCAN single point, 94 runs (spin-polarised): from 9 s (20 atoms, 256 k-points, light settings) to 1.9 min (20 atoms, 224 k-points, light settings) on 16 vCPUs (AMD EPYC), summing to 52 min.", "r²SCAN relaxation, 11 runs (20 atoms, spin-polarised): from 21 s (180 k-points, 6 steps) to 3.1 min (180 k-points, 18 steps) on 16 vCPUs (AMD EPYC), summing to 13 min.", "r²SCAN single point (20 atoms, 384 k-points, spin-polarised): 76 s on 16 vCPUs (AMD EPYC).", "r²SCAN single point with band energies (20 atoms, 416 k-points, bands at 297 k-points, spin-polarised): 1.9 min on 16 vCPUs (AMD EPYC).", "Together these used 18 vCPU-hours."]}}